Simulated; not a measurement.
{"formula": "YHf2N3", "space_group": "P-3m1", "property": "surface energy and work function", "of": {"face": "(1 0 -1 2)", "termination": "YHf2N3, with YHf2N3 at 2.32 Å beneath it as cut"}, "method": {"name": "r²SCAN on a slab", "program": "dft", "known_error": "In our r²SCAN tests, work functions were 0.2 eV too low on average and up to 0.7 (37 faces of 16 crystals), and five elements' mean surface energies within 21% of measurement; compounds' are untested."}, "notes": ["The surface stress is rough: in our test on one face of a metal, it went from 0.8 to 1.9 N/m with the mesh and the thickness.", "The cut breaks 18.6 Hf–Hf (3.23 to 3.26 Å), 12.4 Hf–N (2.24 to 2.29 Å), 12.4 Y–Hf (3.32 Å), 6.2 Y–N (2.42 Å) and 6.2 Y–Y (3.26 Å) bonds per nm², for the two new faces together.", "The slab is bare and stoichiometric. A learned potential (PET-OMat) chose its cut and starting positions, from which r²SCAN relaxed it. A reconstruction may have been missed, and no other thickness was tried.", "The values leave out spin–orbit coupling."], "structure": {"cell": {"a": 3.262, "c": 8.09}, "sites": [["Y", "1a", 0, 0, 0], ["Hf", "2d", "1/3", "2/3", 0.3379], ["N", "1b", 0, 0, 0.5], ["N", "2d", "1/3", "2/3", 0.8121]], "relaxed_in": "r²SCAN", "starting_structure": "a calculated one from the Open Quantum Materials Database", "slab": {"atoms": 30, "thickness_A": 11.6, "surface_cell": {"a": 3.26, "b": 9.87, "gamma": 90.0}}}, "values": {"surface_energy_J_per_m2": 1.54, "work_function_eV": 1.77, "tensile_surface_stress_averaged_over_directions_N_per_m": 3.5, "outer_atoms_move_out_from_slab_middle_A": {"N": 0.01, "Hf": -0.16, "Y": 0.05}}, "ground_state": {"method": "r²SCAN", "program": "dft", "energy_above_hull_meV_per_atom": 16, "magnetic_order": "none"}, "run_times": {"this_property": ["The learned potential PET-OMat, first guess at the structure, which DFT may not use (6 atoms): 8 s on 4 vCPUs (Intel Xeon).", "The learned potential PET-OMat, screening and relaxations of candidate slabs, 3 runs (at most 112 atoms): from 27 s (1 face) to 2.4 min (14 faces) on 16 vCPUs (AMD EPYC), summing to 3.5 min.", "r²SCAN relaxation in a fixed cell, 3 runs (cell with vacuum): from 33 s (24 atoms, 84 k-points, 5 steps) to 3.1 min (30 atoms, 48 k-points, 6 steps) on 16 vCPUs, summing to 5.3 min.", "r²SCAN single point, 2 runs (cell with vacuum): 43 s (30 atoms, 102 k-points) and 2.1 min (60 atoms, 63 k-points) on 16 vCPUs (Intel Xeon).", "r²SCAN single point, 4 runs: from 59 s (12 atoms, 1,530 k-points) to 1.8 min (12 atoms, 1,575 k-points) on 4 vCPUs (Intel Xeon), summing to 6.2 min.", "r²SCAN relaxation in a fixed cell (30 atoms, 60 k-points, cell with vacuum, 8 steps): 2.3 min on 16 vCPUs (AMD EPYC).", "r²SCAN single point (30 atoms, 119 k-points, cell with vacuum): 1.9 min on 16 vCPUs (AMD EPYC).", "r²SCAN single point (6 atoms, 2,975 k-points): 79 s on 4 vCPUs (AMD EPYC).", "Together these used 4.7 vCPU-hours.", "These runs were for 4 cuts of its faces together."]}}